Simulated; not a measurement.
{"material": "amorphous SiO₂/largely crystalline HfO₂ with an oxide layer of 75% Pa and 25% Ga", "family": "dipole layers between amorphous silica and largely crystalline hafnia", "design": {"dopant": "Pa", "codopant": "Ga", "share": 25}, "added_cations_1e14_per_cm2": {"Ga": 1.81, "Pa": 5.44}, "method": "Learned potentials made this structure. NEP89 quenched the two films, and PET-MAD relaxed them, and then, with every mass set to 25 u, melted the middle of the stack at 5000 K, held it at 3200 K for 4.5 ps, cooled it to 1400 K in 9 ps and then to 100 K, and relaxed it. r²SCAN at 500 eV (PAW, Γ point, dipole correction) then relaxed it for up to 12 steps, towards 0.12 eV/Å. Atoms tagged 0 stayed where the potentials put them, and those tagged 2 moved as one body. The undoped stacks' and crystalline oxides' values were calculated beforehand in the DFT code, with the same PAW files. A threshold shift is the vacuum step of a blank, which is the same stack with a layer of HfO₂, less this stack's.", "check_against_measurements": "This method missed its check: for six elements, differences between mean shifts were 0.32 V off, where 0.25 was allowed and predicting no change gives 0.44. That supports a large change's direction, and not its size. The other quantities are unchecked. No measured shift was compared for Ga. No measured shift was compared for Pa.", "limits": "There is no silicon channel, gate metal or fixed charge, and the layer was put at the interface by hand. The potentials have no explicit long-range electrostatics. PET-MAD's energies favour large dipoles more than r²SCAN's do, so it probably exaggerates differences between layers. The slab's free faces can set its gap. The melt's height is fixed by an assumed volume for each oxide, which the added thickness mostly repeats.", "note": "This is one small glass. Its step scatters from glass to glass by 0.6 to 1.2 V, depending on the layer, so only the mean of many is a prediction. A state's shares are as the DFT code divides it among the atoms, and another division would give other shares.", "zero_of_the_shifts": "The blank only adds HfO₂ to HfO₂, which should shift nothing, yet its vacuum step lies 0.26 ± 0.05 V from that of the stack with no layer, for an unknown cause. So the zero of these shifts is unsure by about that much, and those from the blank were mostly more negative than the measured ones. This layer's mean shift is negative from the blank and positive from the stack with no layer, so the calculation doesn't show which way it moves a threshold.", "threshold_shift_of_all_cells_V": {"mean": -0.136, "standard_error": 0.065, "cells": 128, "mean_from_the_stack_with_no_layer": 0.129}, "r2SCAN": {"vacuum_step_hafnia_less_silica_eV": -0.79, "slab_gap_eV": 2.015, "highest_filled_state_shares": {"O": 0.95, "Si": 0.0, "Hf": 0.04, "Pa": 0.0, "Ga": 0.0}, "lowest_empty_state_shares": {"O": 0.09, "Si": 0.0, "Hf": 0.01, "Pa": 0.91, "Ga": 0.0}, "threshold_shift_V": -0.3, "largest_force_left_eV_per_angstrom": 0.112, "dopants": {"Ga": {"effective_coordination_number": 4.03, "oxygen_bond_angstrom": 1.854, "share_of_its_oxygens_on_Si": 0.38, "share_of_its_oxygens_on_Hf": 0.38}, "Pa": {"effective_coordination_number": 4.96, "oxygen_bond_angstrom": 2.159, "share_of_its_oxygens_on_Si": 0.21, "share_of_its_oxygens_on_Hf": 0.69}}, "Si_O_Si_bridges": 43, "oxygens_on_one_Si": 10, "O_O_bonds": 0}, "structure_from_the_learned_potentials": {"cell_angstrom": [10.5, 10.5, 30.0], "elements": "O O O Si O O Si Si O O O O O O Si O O Si Si O O O Si O O Si Si Si Si O O O Si Si O O O O O O O O O Si O Si O O O O O O Si Si Si O Si O Si O Si O O Si O Si Si O O O O O O O Hf Hf O O O Hf O O O Hf O Hf Hf O O O O Hf O Hf O O Hf O Hf O Hf O O Hf O Hf O O O O O O Hf O O O O Hf Hf Hf O O O O O Hf O Hf O O O Hf Hf Hf O O Hf O Hf O O O O O O O Pa O Ga O Pa Pa O O O O Pa O O O O O O Pa Pa O O O Ga O", "tags": "01010100010011000111100111110000001010000111001100110011100000001111001121211112211112222111111121111222212212222111221122211112121121122122112111111111111111111111111111", "positions_angstrom": [[1.491, 1.993, 9.043], [2.346, 4.089, 10.452], [9.067, 2.102, 5.538], [4.706, 9.045, 12.104], [9.126, 8.83, 7.695], [1.235, 6.03, 11.654], [10.117, 4.784, 8.419], [3.852, 3.66, 6.707], [1.049, 8.034, 7.762], [4.827, 8.462, 10.58], [8.272, 7.332, 5.695], [5.706, 0.946, 8.265], [7.315, 2.273, 9.806], [0.224, 10.161, 9.314], [5.2, 6.271, 7.321], [8.322, 10.027, 5.5], [3.523, 3.583, 8.267], [0.569, 1.065, 10.049], [0.954, 4.542, 11.131], [10.255, 4.618, 10.017], [8.731, 9.187, 12.014], [2.605, 4.09, 5.794], [10.39, 8.672, 8.698], [1.462, 0.859, 11.405], [8.985, 6.657, 12.804], [8.271, 2.38, 11.109], [7.492, 10.132, 11.69], [5.782, 9.119, 16.431], [1.323, 4.971, 6.169], [8.034, 4.657, 5.891], [4.728, 7.453, 6.315], [4.507, 6.543, 8.769], [7.152, 0.854, 9.016], [3.943, 8.838, 6.611], [2.435, 7.804, 10.254], [4.949, 4.838, 6.617], [8.19, 3.78, 11.865], [9.481, 3.463, 7.715], [6.614, 1.457, 5.819], [8.233, 0.871, 7.797], [0.058, 4.29, 5.429], [7.3, 10.136, 10.052], [1.193, 0.594, 14.505], [3.836, 7.892, 9.444], [1.112, 4.947, 7.797], [1.286, 8.006, 6.149], [9.766, 1.876, 10.594], [3.691, 1.884, 10.443], [4.82, 10.1, 6.184], [6.773, 6.34, 7.582], [3.345, 6.773, 16.983], [10.336, 7.651, 9.954], [9.26, 3.594, 6.098], [5.319, 1.043, 6.674], [2.8, 2.868, 9.496], [4.261, 3.032, 15.237], [3.023, 1.215, 11.786], [9.29, 6.03, 7.78], [9.034, 8.709, 6.071], [0.013, 8.662, 5.421], [8.076, 6.075, 6.698], [2.578, 8.879, 5.761], [1.52, 6.485, 5.672], [8.101, 0.973, 6.174], [6.197, 9.567, 12.445], [1.065, 7.5, 11.03], [9.59, 8.146, 12.898], [0.622, 8.359, 12.323], [3.565, 8.89, 8.19], [4.25, 2.17, 6.278], [3.738, 10.341, 12.183], [7.781, 1.177, 12.109], [6.823, 5.2, 23.872], [4.926, 4.418, 17.637], [4.111, 5.437, 23.972], [0.395, 10.115, 18.575], [7.408, 5.227, 17.284], [4.84, 1.347, 17.163], [2.485, 2.65, 17.772], [4.227, 1.534, 24.012], [8.135, 0.085, 24.014], [1.324, 8.232, 18.377], [0.064, 1.598, 18.856], [5.278, 0.768, 19.081], [7.068, 9.42, 15.498], [6.892, 7.127, 23.186], [1.328, 3.393, 22.403], [5.189, 7.15, 24.405], [10.408, 3.317, 23.991], [1.638, 6.959, 20.729], [5.717, 7.448, 16.416], [5.934, 4.26, 15.883], [2.09, 5.931, 14.84], [8.804, 1.974, 19.91], [8.206, 1.22, 21.664], [9.404, 6.453, 19.573], [9.485, 8.907, 23.807], [1.168, 5.111, 17.938], [3.566, 3.683, 19.13], [8.903, 0.824, 14.461], [7.959, 5.122, 19.27], [7.951, 7.885, 24.579], [8.238, 6.01, 22.041], [9.101, 4.936, 23.566], [5.618, 1.783, 22.579], [0.542, 3.137, 17.611], [2.641, 1.943, 22.93], [4.821, 5.224, 22.157], [4.553, 8.116, 19.313], [2.256, 4.849, 23.409], [2.905, 10.326, 24.171], [8.41, 8.84, 22.097], [6.313, 3.705, 22.424], [6.201, 9.744, 17.867], [3.206, 9.268, 21.877], [1.833, 3.764, 20.407], [10.184, 6.596, 24.052], [4.1, 8.763, 23.641], [4.85, 6.454, 18.343], [3.707, 7.449, 15.048], [4.558, 3.484, 24.486], [5.419, 10.344, 24.132], [7.946, 3.124, 23.47], [6.454, 10.256, 20.422], [8.162, 7.961, 17.79], [0.635, 5.458, 19.869], [7.458, 3.646, 20.625], [9.312, 1.628, 23.349], [4.186, 7.962, 13.175], [0.133, 0.179, 23.959], [9.659, 3.852, 19.138], [1.349, 6.909, 16.851], [6.755, 10.444, 22.506], [2.831, 8.742, 19.969], [1.797, 8.358, 15.463], [2.804, 7.177, 23.868], [1.614, 0.047, 22.438], [7.532, 1.654, 18.464], [1.22, 6.654, 22.66], [5.725, 8.598, 22.239], [0.217, 1.732, 21.821], [0.062, 4.999, 21.889], [0.762, 8.623, 22.775], [6.597, 6.571, 19.619], [3.093, 2.268, 13.018], [1.196, 10.033, 20.441], [8.021, 0.922, 16.348], [1.756, 0.201, 17.071], [0.42, 9.614, 15.309], [4.873, 2.539, 19.966], [2.898, 4.248, 14.027], [7.645, 8.527, 19.781], [9.03, 10.039, 19.462], [9.45, 3.994, 14.339], [4.572, 5.496, 14.698], [0.824, 3.689, 12.486], [3.16, 1.219, 16.051], [9.992, 6.422, 16.211], [9.61, 8.559, 14.464], [3.533, 0.001, 19.296], [9.734, 2.354, 16.376], [4.336, 9.455, 15.756], [1.556, 3.168, 15.415], [8.116, 7.045, 15.924], [10.394, 2.267, 14.095], [6.936, 2.569, 15.677], [7.206, 5.471, 14.616], [9.771, 9.994, 16.768], [8.402, 4.987, 13.224], [3.573, 5.596, 19.521]]}, "structure_after_r2SCAN": {"cell_angstrom": [10.5, 10.5, 30.0], "elements": "O O O Si O O Si Si O O O O O O Si O O Si Si O O O Si O O Si Si Si Si O O O Si Si O O O O O O O O O Si O Si O O O O O O Si Si Si O Si O Si O Si O O Si O Si Si O O O O O O O Hf Hf O O O Hf O O O Hf O Hf Hf O O O O Hf O Hf O O Hf O Hf O Hf O O Hf O Hf O O O O O O Hf O O O O Hf Hf Hf O O O O O Hf O Hf O O O Hf Hf Hf O O Hf O Hf O O O O O O O Pa O Ga O Pa Pa O O O O Pa O O O O O O Pa Pa O O O Ga O", "tags": "01010100010011000111100111110000001010000111001100110011100000001111001121211112211112222111111121111222212212222111221122211112121121122122112111111111111111111111111111", "positions_angstrom": [[1.491, 1.993, 9.043], [2.379, 4.092, 10.438], [9.067, 2.102, 5.538], [4.742, 9.001, 12.065], [9.126, 8.83, 7.695], [1.231, 6.014, 11.644], [10.117, 4.784, 8.419], [3.852, 3.66, 6.707], [1.049, 8.034, 7.762], [4.889, 8.426, 10.546], [8.272, 7.332, 5.695], [5.706, 0.946, 8.265], [7.292, 2.276, 9.791], [0.22, 10.16, 9.303], [5.2, 6.271, 7.321], [8.322, 10.027, 5.5], [3.523, 3.583, 8.267], [0.558, 1.066, 10.03], [0.981, 4.52, 11.123], [10.278, 4.604, 10.012], [8.729, 9.184, 12.068], [2.605, 4.09, 5.794], [10.39, 8.672, 8.698], [1.437, 0.847, 11.392], [8.993, 6.632, 12.838], [8.268, 2.396, 11.07], [7.515, 10.154, 11.702], [5.871, 9.01, 16.318], [1.323, 4.971, 6.169], [8.034, 4.657, 5.891], [4.728, 7.453, 6.315], [4.507, 6.543, 8.769], [7.152, 0.854, 9.016], [3.943, 8.838, 6.611], [2.459, 7.793, 10.26], [4.949, 4.838, 6.617], [8.16, 3.829, 11.748], [9.481, 3.463, 7.715], [6.614, 1.457, 5.819], [8.233, 0.871, 7.797], [0.058, 4.29, 5.429], [7.339, 10.147, 10.062], [1.293, 0.459, 14.442], [3.851, 7.888, 9.438], [1.112, 4.947, 7.797], [1.286, 8.006, 6.149], [9.758, 1.882, 10.562], [3.685, 1.841, 10.418], [4.82, 10.1, 6.184], [6.773, 6.34, 7.582], [3.453, 6.595, 16.918], [10.342, 7.641, 9.947], [9.26, 3.594, 6.098], [5.319, 1.043, 6.674], [2.807, 2.856, 9.491], [4.353, 2.936, 15.17], [3.018, 1.134, 11.746], [9.29, 6.03, 7.78], [9.034, 8.709, 6.071], [0.013, 8.662, 5.421], [8.076, 6.075, 6.698], [2.578, 8.879, 5.761], [1.52, 6.485, 5.672], [8.101, 0.973, 6.174], [6.187, 9.631, 12.433], [1.079, 7.481, 11.012], [9.62, 8.119, 12.892], [0.635, 8.352, 12.294], [3.565, 8.89, 8.19], [4.25, 2.17, 6.278], [3.683, 10.221, 12.074], [7.812, 1.207, 12.102], [6.898, 4.914, 23.774], [4.986, 4.227, 17.539], [4.186, 5.151, 23.874], [0.543, 9.94, 18.504], [7.388, 5.118, 17.259], [4.875, 1.214, 17.134], [2.583, 2.5, 17.648], [4.302, 1.248, 23.913], [8.21, -0.201, 23.916], [1.427, 8.046, 18.264], [0.169, 1.416, 18.786], [5.339, 0.542, 19.031], [7.18, 9.268, 15.389], [6.967, 6.841, 23.087], [1.404, 3.107, 22.304], [5.264, 6.864, 24.306], [10.484, 3.031, 23.893], [1.72, 6.689, 20.621], [5.786, 7.346, 16.275], [6.06, 4.095, 15.839], [2.187, 5.815, 14.793], [8.915, 1.752, 19.871], [8.273, 0.94, 21.573], [9.435, 6.288, 19.514], [9.56, 8.621, 23.709], [1.259, 4.932, 17.862], [3.673, 3.513, 19.053], [8.963, 0.713, 14.425], [8.016, 4.912, 19.228], [8.026, 7.599, 24.48], [8.313, 5.724, 21.942], [9.176, 4.651, 23.467], [5.693, 1.498, 22.48], [0.637, 2.947, 17.556], [2.716, 1.657, 22.831], [4.896, 4.938, 22.059], [4.674, 7.976, 19.107], [2.332, 4.563, 23.31], [2.98, 10.04, 24.073], [8.485, 8.554, 21.998], [6.388, 3.419, 22.325], [6.331, 9.682, 17.709], [3.281, 8.969, 21.774], [1.922, 3.56, 20.286], [10.259, 6.311, 23.953], [4.175, 8.478, 23.543], [5.01, 6.267, 18.247], [3.824, 7.333, 15.008], [4.633, 3.198, 24.388], [5.494, 10.058, 24.033], [8.021, 2.838, 23.372], [6.549, 9.984, 20.316], [8.185, 7.775, 17.69], [0.659, 5.233, 19.79], [7.565, 3.382, 20.539], [9.387, 1.343, 23.25], [4.286, 7.895, 13.136], [0.208, -0.107, 23.86], [9.729, 3.674, 19.038], [1.445, 6.705, 16.747], [6.83, 10.158, 22.407], [2.943, 8.468, 19.869], [1.905, 8.208, 15.402], [2.879, 6.891, 23.769], [1.689, -0.239, 22.34], [7.672, 1.455, 18.396], [1.296, 6.368, 22.562], [5.8, 8.312, 22.14], [0.262, 1.482, 21.692], [0.128, 4.717, 21.787], [0.838, 8.337, 22.676], [6.706, 6.398, 19.599], [3.148, 2.13, 13.006], [1.308, 9.776, 20.353], [8.137, 0.745, 16.328], [1.856, 0.064, 16.985], [0.572, 9.488, 15.286], [4.958, 2.341, 19.894], [3.033, 4.137, 13.988], [7.812, 8.295, 19.745], [9.167, 9.812, 19.381], [9.444, 3.789, 14.2], [4.671, 5.378, 14.579], [0.878, 3.627, 12.451], [3.271, 1.086, 15.967], [10.036, 6.277, 16.168], [9.709, 8.461, 14.468], [3.598, -0.202, 19.263], [9.877, 2.176, 16.265], [4.424, 9.381, 15.667], [1.659, 3.038, 15.271], [8.207, 6.996, 15.814], [10.487, 2.122, 14.024], [7.039, 2.415, 15.686], [7.3, 5.357, 14.6], [9.884, 9.824, 16.715], [8.446, 4.917, 13.175], [3.796, 5.419, 19.481]]}, "run_times": ["melt and quench of 2 cells with the learned potential PET-MAD, 64 runs (170 atoms): 2,707 to 6,638 s each on 4 vCPUs (AMD EPYC, Intel Xeon).", "r²SCAN relaxation, 128 runs (170 atoms): 291 to 1,567 s each on 16 vCPUs (AMD EPYC, Intel Xeon).", "HSE06 single point, 4 runs (170 atoms): 476 to 1,054 s each on 16 vCPUs (AMD EPYC, Intel Xeon)."]}